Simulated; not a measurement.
{"formula": "FrHgAs", "space_group": "P6_3/mmc", "property": "optical response and colour of a metal", "method": {"name": "r²SCAN+rVV10", "program": "dft", "known_error": "In our tests on 21 metals, its reflectance near 633 nm missed the measured one by 4 percentage points in the median, but by 19 to 28 in copper, TiN and AuAl₂, and in an earlier test by 38 in VN."}, "notes": ["The spectrum is that of independent particles, without local fields or spin–orbit coupling. The free electrons' damping isn't calculated, but taken as 0.1 eV. The transitions between bands are smeared by 0.1 eV, and their lifetimes, which would smooth peaks and dips, are left out.", "A reflectance is a flat surface's at normal incidence, and the colour is that of its mirror reflection in daylight. They and ε are means over polarisations. The film is free-standing and has that mean ε, and the sunlight is AM1.5G. The sphere is far smaller than the wavelength, and a value for a range is a mean over photon energy.", "The remaining notes are on the crystal's structure and ground state.", "Nearly all the compounds of Fr from which the hull is built are copies of like elements' compounds, so a missing competing phase is likelier than usual.", "The ground state's two gaps alone don't show whether spin–orbit coupling has inverted the bands."], "caution": "Some of these results are doubtful; see the notes after them.", "structure": {"cell": {"a": 4.585, "c": 11.655}, "sites": [["Fr", "2a", 0, 0, 0], ["Hg", "2c", "1/3", "2/3", 0.25], ["As", "2d", "1/3", "2/3", 0.75]], "relaxed_in": "r²SCAN+rVV10", "starting_structure": "a guess, made by putting other elements into another crystal's structure, with its cell estimated from like compounds, by learned potentials and a fit to DFT's volumes"}, "values": {"unscreened_plasma_energy_of_free_electrons_eV": null, "polarisation_of_plasmon_and_onset": "none, as they are those of the mean ε", "lowest_plasmon_eV": null, "interband_onset_eV": null, "reflectance_percent": {"450 nm": 39, "550 nm": 32, "633 nm": 30, "650 nm": 30}, "permittivity_at_633_nm": {"ε1": 8.1, "ε2": 6.3}, "interband_ε2": {"0.5 eV": 10, "0.75 eV": 7.2, "1 eV": 6.9, "1.25 eV": 6.3, "1.5 eV": 6.5, "2 eV": 6.3, "3 eV": 9.4, "5 eV": 4.4}, "colour_CIELAB": {"L*": 63, "a*": 1, "b*": -8, "C*": 8}, "sunlight_absorbed_by_an_opaque_piece_percent": 68, "daylight_through_a_10_nm_film_percent": 47, "width_of_hyperbolic_range_eV": 0.0, "absorption_of_a_small_sphere_in_water_um2_per_um3": {"400 to 700 nm": 9.7, "700 to 1350 nm": 3.6}, "mean_interband_ε2_from_800_to_2500_nm": 7.1}, "ground_state": {"method": "r²SCAN+rVV10", "program": "dft", "energy_above_hull_meV_per_atom": 0, "magnetic_order": "none"}, "notes_on_the_results": {"notes": ["In this method it is a semimetal, whose few free carriers depend on how the Fermi level is smeared. Their plasma energy comes out about 0.7 eV (0.8 across c and 0.1 along c), which is too rough to count as a value, and the plasmon gets none either.", "Up to 8 eV, the mean ε₂ of the transitions between bands has local peaks of 12 at 2.8 eV and 4.4 at 6.2 eV. It is already over 1 at 0.3 eV, the lowest energy that is looked at, so no onset is given.", "At 633 nm, by axis, ε is 8.8 + 9.1i across c and 6.8 + 0.61i along c. Depending on the polarisation, it reflects 35% across c and 20% along c, a contrast of 15 points.", "Between 0.5 and 5 eV, a small sphere of it in water absorbs with its most prominent peak at 4.40 eV, where its cross-section for each volume is 69 μm² per μm³ and ε is −1.7 + 4.3i for the polarisation that absorbs most. The sphere's plasmon needs ε₁ near −3.5 and a small ε₂.", "From 3.50 eV to 6.61 eV, ε₁ is negative for one polarisation and positive for another, and that is the widest of several such stretches. But to count as hyperbolic it has to be larger in size than ε₂ in both, and no such range is 0.05 eV wide. Within that stretch it comes nearest at 4.28 eV, where ε is −2.3 + 5.0i across c and 4.6 + 3.1i along c.", "The remaining notes are on the crystal's structure and ground state.", "The ground state's bands, in r²SCAN+rVV10, touch or overlap only slightly, and that functional can close a real gap."]}, "run_times": {"this_property": ["r²SCAN+rVV10 single point with independent-particle optics (6 atoms, 400 k-points, 57 empty bands, k·p interpolation between the k-points): 30 min on 4 vCPUs (Intel Xeon)."]}}